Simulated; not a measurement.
{"formula": "Nb3SiC", "space_group": "Cmcm", "property": "surface energy and work function", "of": {"face": "(1 0 0)", "termination": "Nb3SiC, with Nb3SiC at 1.67 Å beneath it as cut"}, "method": {"name": "r²SCAN on a slab", "program": "dft", "known_error": "In our r²SCAN tests, work functions were 0.2 eV too low on average and up to 0.7 (37 faces of 16 crystals), and five elements' mean surface energies within 21% of measurement; compounds' are untested."}, "notes": ["The surface stress is rough: in our test on one face of a metal, it went from 0.8 to 1.9 N/m with the mesh and the thickness.", "The cut breaks 37.1 Nb–Nb (3.04 to 3.34 Å), 13.9 Nb–Si (2.58 to 2.63 Å) and 9.3 Nb–C (2.23 Å) bonds per nm², for the two new faces together.", "The slab is bare and stoichiometric. A learned potential (PET-OMat) chose its cut and starting positions, from which r²SCAN relaxed it. A reconstruction may have been missed, and no other thickness was tried."], "structure": {"cell": {"a": 3.336, "b": 10.416, "c": 8.289}, "sites": [["Nb", "4c", 0, 0.0565, 0.25], ["Nb", "8f", 0, 0.364, 0.0545], ["Si", "4c", 0, 0.7454, 0.25], ["C", "4a", 0, 0, 0]], "relaxed_in": "r²SCAN", "starting_structure": "a calculated one, made by putting other elements into a structure from the Materials Project or the Crystallography Open Database and relaxing it with the learned potential PET-OMat", "slab": {"atoms": 70, "thickness_A": 11.7, "surface_cell": {"a": 8.29, "b": 10.42, "gamma": 90.0}}}, "values": {"surface_energy_J_per_m2": 3.07, "work_function_eV": 3.64, "tensile_surface_stress_averaged_over_directions_N_per_m": 1.6, "outer_atoms_move_out_from_slab_middle_A": {"Nb": -0.13, "Si": 0.17, "C": -0.17}}, "ground_state": {"method": "r²SCAN", "program": "dft", "energy_above_hull_meV_per_atom": 0, "magnetic_order": "none"}, "run_times": {"this_property": ["The learned potential PET-OMat, first guess at the structure, which DFT may not use (10 atoms): 10 s on 4 vCPUs (AMD EPYC).", "The learned potential PET-OMat, screening and relaxations of candidate slabs, 3 runs (at most 112 atoms): from 42 s (1 face) to 5.3 min (14 faces) on 16 vCPUs (AMD EPYC), summing to 6.8 min.", "r²SCAN relaxation in a fixed cell, 3 runs (cell with vacuum): from 44 s (20 atoms, 121 k-points, 5 steps) to 1.9 min (50 atoms, 25 k-points, 5 steps) on 16 vCPUs (Intel Xeon), summing to 3.4 min.", "r²SCAN single point (50 atoms, 56 k-points, cell with vacuum): 5 s on one H100 GPU.", "r²SCAN single point, 2 runs (10 atoms): 74 s (1,512 k-points) and 77 s (1,360 k-points) on 4 vCPUs (Intel Xeon Platinum 8488C).", "r²SCAN single point, 3 runs: from 42 s (20 atoms, 170 k-points, cell with vacuum) to 71 s (10 atoms, 1,638 k-points) on 16 vCPUs, summing to 3.0 min.", "Together these used 3.7 vCPU-hours and 5 s of an H100.", "These runs were for 3 cuts of its faces together."]}}